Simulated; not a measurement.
{"formula": "CoCl3F4", "space_group": "P-1", "property": "relaxed structure and formation energy", "method": {"name": "r²SCAN+U+rVV10 (U = 2.3 eV on Co)", "program": "dft", "known_error": "On oxides and halides with a U in our tests, it missed measured formation enthalpies by 0.03 eV per atom and volumes by 2% on average; but in 131 F-rich crystals, r²SCAN+rVV10, mostly without a U, made every volume smaller than the measured one, by 6% on average. Its competing phases and elements may have used any of our builds. Put on one zero, their energies agreed within 0.13 meV per atom in nine of ten, but about one magnetic run in fifty ended in another state."}, "notes": ["DFT took every step of the relaxation. No distortion of lower symmetry was looked for, except any that an order of spins or orbitals brings, so the crystal may be unstable against one.", "The hull is built from a list of measured and predicted phases of these elements, in the same method. Most of those were relaxed by a learned potential and then loosely by DFT, which in a few left the potential's cell as it was.", "The energies of the metals with a U, and of O₂, F₂ and Cl₂, each have a shift that is fitted to measured formation enthalpies.", "In our tests on fluorides of Cr and Co, the method favoured the metal's higher valence by about 0.2 eV per metal atom, which bears on the energy above the hull.", "A label such as Cl1 counts that element's sites, in the structure's order.", "The formation energy is relative to Co's fitted energy, Cl₂'s fitted energy and F₂'s fitted energy.", "r²SCAN+U+rVV10 can choose the wrong magnetic order, or give one to a crystal that really has none."], "caution": "Some of these results are doubtful; see the notes after them.", "values": {"formation_energy_eV_per_atom": -1.119, "energy_above_hull_meV_per_atom": 63, "band_gap_eV": 0.0, "states_at_fermi_level_per_eV_per_atom": 0.19, "unenhanced_sommerfeld_coefficient_mJ_per_K2_per_mol_of_atoms": 0.45, "density_g_per_cm3": 2.76, "volume_Å3_per_atom": 18.15, "magnetic_order": "antiferromagnetic", "kind_of_order_is_decided_in_this_method": true, "net_moment_μB_per_formula_unit": 0.0, "dimensions_of_bonding": 1, "is_polar": false, "nearest_neighbours_Å": {"Co–F": 1.79, "Cl–Cl": 1.97}, "neighbours": {"Co": "6 F at 1.79 to 2.05 Å [CoF₆ octahedron, uneven bonds, angles 75 to 102°]", "Cl1": "1 Cl at 1.99 Å and 1 F at 2.30 Å (Cl–Cl–F 177°)", "Cl2 and Cl3": "1 Cl at 1.97 Å", "F1": "1 Co at 1.87 Å and 1 Cl at 2.30 Å (Co–F–Cl 122°)", "F2": "2 Co at 1.93 and 2.05 Å (105° apart)", "F3": "1 Co at 1.79 Å", "F4": "2 Co at 1.93 Å (175° apart)"}, "shortest_distances_of_other_pairs_Å": {"Co–Co": 3.15}, "lowest_mixture_of_other_formulas": [{"formula": "CoF3", "space_group": "C2/c", "share_of_atoms": 0.5, "formation_energy_eV_per_atom": -2.114}, {"formula": "(ClF)(Cl2)", "space_group": "Cmc2_1", "share_of_atoms": 0.5, "formation_energy_eV_per_atom": -0.251, "structure_is_from": "OQMD"}], "energy_above_that_mixture_meV_per_atom": 63}, "structure": {"cell": {"a": 3.861, "b": 9.122, "c": 9.505, "alpha": 60.47, "beta": 92.78, "gamma": 88.34}, "sites": [["Co", "2i", -0.0354, 0.0181, 0.3262], ["Cl", "2i", 0.3324, 0.4094, 0.0369], ["Cl", "2i", 0.43, 0.6, 0.6223], ["Cl", "2i", 0.3074, 0.6175, 0.3032], ["F", "2i", 0.0739, 0.7903, 0.8805], ["F", "2i", 0.0283, 0.8466, 0.5685], ["F", "2i", -0.041, 0.8506, 0.2801], ["F", "2i", 0.5351, 0.9757, 0.6695]], "relaxed_in": "r²SCAN+U+rVV10 (U = 2.3 eV on Co)", "before_relaxation": {"source": "a calculated one from the Alexandria database", "space_group": "P-1", "cell": {"a": 3.904, "b": 9.399, "c": 10.423, "alpha": 64.77, "beta": 86.45, "gamma": 82.28}, "sites": [["Co", "2i", 0.0153, 0.0345, 0.3363], ["Cl", "2i", 0.3463, 0.4162, 0.0526], ["Cl", "2i", 0.3484, 0.581, 0.6257], ["Cl", "2i", 0.412, 0.6375, 0.3164], ["F", "2i", 0.0245, 0.7722, 0.8267], ["F", "2i", 0.0397, 0.8548, 0.5408], ["F", "2i", 0.0735, 0.8891, 0.2648], ["F", "2i", 0.4863, 0.9624, 0.6604]]}}, "notes_on_the_results": {"notes": ["The states at the Fermi level are averaged over about 0.1 eV. Its bands overlap so little that this average may be what gives it most of them, so they and the Sommerfeld coefficient are only rough.", "The crystal's relaxation moved far from the starting structure.", "Through its 6 F, Co shares an edge with 1 Co, and corners with 2 Co (Co–F–Co 175°). That count leaves out Cl.", "The strongest bonds, judged by their lengths, form chains and separate Cl₂ groups, and the shortest contact between those is Cl–F at 2.30 Å.", "Started from a learned potential's guess instead, DFT relaxes the crystal into another form, which isn't clearly lower.", "Another structure of this formula, one from Alexandria in space group P-1 too, lies 1 meV per atom above the crystal, which counts as a tie, and its volume is about 5% larger.", "Occupations of the d shells' natural orbitals, out of 1 for each spin, with U = 2.3 eV on Co: Co, majority 1.00 × 2, 0.99 × 3 and minority 0.98, 0.30, 0.20, 0.14, 0.13.", "The electrons with a U may settle in several states, and this is the lowest that a search found in this cell.", "It has no gap, as the valence and conduction bands overlap, by at least 0.03 eV.", "The crystal comes out as a metal with its U, which suits insulators: a U favours moments, and an order of charges or orbitals that would open a gap can be missed."]}, "run_times": {"relaxation_and_ground_state": ["The learned potential PET-OMat, first guess at the structure, which DFT may not use (16 atoms): 14 s on 4 vCPUs (AMD EPYC).", "r²SCAN+U+rVV10 single point, 74 runs: from 6 s (16 atoms, 72 k-points, light settings) to 48 s (32 atoms, 36 k-points, spin-polarised, light settings) on 16 vCPUs, summing to 20 min.", "r²SCAN+U+rVV10 search for the lowest filling of the orbitals, 5 runs (spin-polarised, light settings): from 82 s (32 atoms, 4 k-points) to 15 min (16 atoms, 12 k-points) on 4 vCPUs (Intel Xeon), summing to 44 min.", "r²SCAN+U+rVV10 search for the lowest filling of the orbitals, 2 runs (32 atoms, 8 k-points, spin-polarised, light settings): 30 s to 3.7 min each on 16 vCPUs (AMD EPYC).", "r²SCAN+U+rVV10 relaxation, 28 runs: from 20 s (16 atoms, 60 k-points, spin-polarised, 2 steps) to 4.5 min (32 atoms, 144 k-points, spin-polarised, 9 steps) on 16 vCPUs, summing to 63 min.", "r²SCAN+U+rVV10 single point with band energies, 2 runs (32 atoms, 200 k-points, spin-polarised): 2.2 min (bands at 245 k-points) and 2.2 min (bands at 51 k-points) on 16 vCPUs.", "Together these used 27 vCPU-hours."]}}